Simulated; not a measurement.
{"material": "amorphous BeHfO₃ on 4H-SiC", "family": "amorphous insulators on GaN and silicon carbide", "design": {"channel": "4H-SiC", "host": "Hf", "guest": "Be", "share": 0.5, "nitrogen": 0}, "what": "one cell of amorphous BeHfO₃", "formula": "Be23Hf23O69", "method": "Quenched from the melt with the learned potential PET-MAD, which also gave the vibrations, and relaxed with its cell in r²SCAN (our DFT code). The gap with vibrations is from one snapshot, so its difference from the gap at rest is noisy. A gap is at Γ. It passes over one filled level for every 20 anions, and up to as many empty ones that are spread over fewer than ten atoms. The optical permittivity is from r²SCAN in VASP.", "check_against_measurements": {"summary": "Barriers for holes were compared with 18 photoemission values from three groups, mostly of simple oxides on GaN. A change of insulator within one group's values was 0.63 eV off, against 1.03 eV for predicting no change, but among the metal oxides alone it was hardly better than predicting no change. Barriers for electrons failed the same check (1.6 eV off, no better than no change), and oxynitrides, the interface's own dipole and the other properties are unchecked.", "properties": {"barrier for holes": {"bar": "missed, with an error in a change of 0.63 eV, where 0.5 was allowed and predicting no change gives 1.03", "least_change_taken_as_resolved": "0.65 eV"}}, "failed": {"barrier for electrons": "an error in a change of 1.63 eV, against a bar of 0.50 and 1.60 for predicting no change"}}, "known_limit": "Against 12 measured cases on GaN and SiC, ten of this method's conduction edges were within about 0.8 eV, as often high as low. MgO's was about 3 eV too low, and that of an oxide of Al and Ti 1.5 eV too high. So a change in the barrier for electrons between insulators was no better than predicting none.", "caveats": ["By our own rule, a cell is partly crystallised if its cations' strongest Bragg peak is over half a perfect crystal's. Glassy ones have 0.15 to 0.4 of it, and some lie between.", "The hybrid's gaps of these glasses can miss those of real films by about 2 eV either way. Silica's is 9.9 eV against a measured 8.9 (Afanas'ev and Stesmans, 2000), and MgO's barriers on GaN are 2.3 eV for holes and 0.1 for electrons, against a measured 1.2 and 2.8 (Supardan and colleagues, 2019)."], "quench_ps": 14.1, "partly_crystallised": false, "density_g_cm3": 7.269, "optical_permittivity_zz": 3.768, "gap_ev": {"r2scan": 4.876, "hse06": 6.045, "dielectric_dependent_pbe0": 6.971, "dielectric_dependent_pbe0_with_vibrations": 6.559}, "cations": {"Be": {"anions_around": 3.696, "median_bond_angstrom": 1.624}, "Hf": {"anions_around": 6.739, "median_bond_angstrom": 2.125}}, "largest_force_left_ev_angstrom": 0.025, "structure_from_learned_potential": {"lattice_angstrom": [[10.764, 0.0, 0.0], [0.0, 10.764, 0.0], [0.0, 0.0, 10.764]], "sites_fractional": [["O", 0.6631, 0.2857, 0.2404], ["Be", 0.1265, 0.7089, 0.121], ["O", 0.5387, 0.9066, 0.8498], ["O", 0.459, 0.4212, 0.3187], ["Be", 0.0542, 0.5485, 0.5019], ["O", 0.5435, 0.4982, 0.5328], ["Hf", 0.7411, 0.5854, 0.8119], ["Hf", 0.5865, 0.0953, 0.5245], ["Hf", 0.466, 0.4686, 0.1325], ["O", 0.2719, 0.3356, 0.8625], ["O", 0.4961, 0.3659, 0.9833], ["Be", 0.761, 0.5712, 0.1361], ["O", 0.2253, 0.1017, 0.1463], ["Hf", 0.0247, 0.0184, 0.1342], ["O", 0.1875, 0.9997, 0.7804], ["Hf", 0.1367, 0.2541, 0.4396], ["Be", 0.644, 0.7309, 0.1985], ["Hf", 0.421, 0.4564, 0.8272], ["O", 0.5108, 0.1136, 0.7043], ["Hf", 0.2946, 0.0314, 0.3141], ["O", 0.3975, 0.9516, 0.1681], ["O", 0.3957, 0.5899, 0.0167], ["O", 0.0701, 0.1113, 0.9774], ["O", 0.762, 0.0143, 0.8249], ["O", 0.6314, 0.1764, 0.9357], ["Hf", 0.9734, 0.7822, 0.6744], ["O", 0.972, 0.115, 0.7598], ["O", 0.4618, 0.0224, 0.4112], ["Hf", 0.914, 0.7571, 0.9922], ["O", 0.8442, 0.2874, 0.0476], ["O", 0.1644, 0.7746, 0.7086], ["Hf", 0.8849, 0.6657, 0.3363], ["O", 0.6156, 0.5745, 0.1831], ["O", 0.7441, 0.5892, 0.427], ["O", 0.7339, 0.0375, 0.4218], ["O", 0.1846, 0.5666, 0.5756], ["O", 0.0683, 0.8374, 0.1136], ["Be", 0.2949, 0.7288, 0.2987], ["Hf", 0.2078, 0.2435, 0.0103], ["O", 0.8543, 0.4844, 0.2112], ["O", 0.9631, 0.1837, 0.5267], ["Be", 0.7273, 0.3555, 0.7211], ["Be", 0.5314, 0.9075, 0.1909], ["O", 0.5758, 0.8144, 0.0781], ["Be", 0.6863, 0.9575, 0.3107], ["Be", 0.1898, 0.9165, 0.64], ["Hf", 0.6919, 0.9669, 0.9899], ["O", 0.0655, 0.9218, 0.5666], ["O", 0.8633, 0.9441, 0.0518], ["O", 0.0795, 0.3669, 0.0644], ["O", 0.0389, 0.3219, 0.2947], ["Be", 0.6056, 0.2034, 0.773], ["O", 0.5504, 0.6136, 0.8303], ["O", 0.3326, 0.9355, 0.6134], ["Hf", 0.1681, 0.4126, 0.7026], ["Be", 0.5102, 0.367, 0.604], ["O", 0.4687, 0.1815, 0.1366], ["O", 0.6447, 0.0264, 0.1801], ["O", 0.7996, 0.5775, 0.9951], ["O", 0.7473, 0.7039, 0.6628], ["Be", 0.7356, 0.2821, 0.9557], ["Be", 0.0402, 0.1692, 0.6529], ["O", 0.0354, 0.608, 0.0657], ["Be", 0.7948, 0.5935, 0.5676], ["Be", 0.5947, 0.1673, 0.1977], ["O", 0.0464, 0.5794, 0.3531], ["O", 0.3733, 0.1209, 0.9454], ["O", 0.3077, 0.2113, 0.3724], ["O", 0.0282, 0.4054, 0.5417], ["Hf", 0.6427, 0.4239, 0.3918], ["O", 0.567, 0.2756, 0.4985], ["Hf", 0.6952, 0.8718, 0.7187], ["O", 0.9292, 0.6532, 0.8225], ["Hf", 0.4643, 0.7446, 0.9403], ["Be", 0.4976, 0.216, 0.9955], ["O", 0.3649, 0.4016, 0.6377], ["Hf", 0.129, 0.4769, 0.2177], ["O", 0.9092, 0.1054, 0.2492], ["O", 0.7756, 0.4762, 0.6548], ["O", 0.7954, 0.7178, 0.1737], ["Be", 0.3752, 0.0729, 0.0912], ["O", 0.9435, 0.6474, 0.5455], ["Be", 0.1727, 0.8533, 0.8358], ["Be", 0.8324, 0.1145, 0.7515], ["O", 0.3795, 0.6913, 0.6], ["Be", 0.0535, 0.0316, 0.8466], ["O", 0.0201, 0.8724, 0.8651], ["Be", 0.9101, 0.3237, 0.5187], ["O", 0.5792, 0.9009, 0.5821], ["O", 0.8087, 0.3375, 0.4218], ["O", 0.7421, 0.7912, 0.8981], ["O", 0.7387, 0.2082, 0.695], ["Hf", 0.9355, 0.9993, 0.45], ["O", 0.3122, 0.8386, 0.8949], ["O", 0.2358, 0.4265, 0.3803], ["Hf", 0.9384, 0.4429, 0.9677], ["O", 0.1124, 0.0656, 0.3682], ["O", 0.0254, 0.4037, 0.8154], ["O", 0.8472, 0.9195, 0.6188], ["O", 0.7655, 0.391, 0.8637], ["Hf", 0.8569, 0.2898, 0.2393], ["O", 0.5675, 0.3512, 0.7412], ["O", 0.6025, 0.8352, 0.3042], ["Be", 0.3366, 0.3374, 0.3056], ["O", 0.2264, 0.6516, 0.2019], ["O", 0.2917, 0.3709, 0.1575], ["Be", 0.2526, 0.6602, 0.6774], ["O", 0.2724, 0.5645, 0.7893], ["O", 0.2753, 0.8531, 0.3703], ["O", 0.1679, 0.232, 0.6306], ["Hf", 0.4336, 0.8282, 0.4841], ["O", 0.409, 0.6711, 0.3632], ["Hf", 0.3658, 0.5343, 0.4852], ["Hf", 0.3802, 0.003, 0.7877], ["O", 0.912, 0.8478, 0.3529]]}, "structure_after_r2scan": {"lattice_angstrom": [[10.862, -0.312, -0.024], [-0.312, 10.512, -0.101], [-0.024, -0.101, 10.847]], "sites_fractional": [["O", 0.6593, 0.2975, 0.2374], ["Be", 0.1231, 0.7196, 0.1144], ["O", 0.5275, 0.8884, 0.8402], ["O", 0.4608, 0.4223, 0.3269], ["Be", 0.0618, 0.5481, 0.5114], ["O", 0.545, 0.5075, 0.5382], ["Hf", 0.7398, 0.5725, 0.8136], ["Hf", 0.5917, 0.0986, 0.5316], ["Hf", 0.4807, 0.4482, 0.1376], ["O", 0.2681, 0.3374, 0.8595], ["O", 0.5033, 0.3612, 0.9742], ["Be", 0.7651, 0.5705, 0.1382], ["O", 0.2303, 0.1028, 0.1417], ["Hf", 0.0245, 0.0264, 0.1485], ["O", 0.1871, 0.0099, 0.7877], ["Hf", 0.1285, 0.2474, 0.4297], ["Be", 0.6461, 0.7298, 0.1929], ["Hf", 0.4288, 0.4512, 0.8275], ["O", 0.5085, 0.112, 0.707], ["Hf", 0.2962, 0.0326, 0.3084], ["O", 0.3963, 0.9527, 0.1652], ["O", 0.4115, 0.5776, 0.0365], ["O", 0.0654, 0.1188, 0.9853], ["O", 0.7534, 0.0087, 0.8182], ["O", 0.6335, 0.1729, 0.9325], ["Hf", 0.9638, 0.7852, 0.685], ["O", 0.9709, 0.1164, 0.7588], ["O", 0.4612, 0.0287, 0.4127], ["Hf", 0.9076, 0.7612, 0.9967], ["O", 0.8468, 0.2921, 0.0496], ["O", 0.1561, 0.7797, 0.706], ["Hf", 0.8964, 0.6569, 0.3352], ["O", 0.6245, 0.5682, 0.1927], ["O", 0.7535, 0.5926, 0.4328], ["O", 0.7267, 0.0345, 0.4183], ["O", 0.1913, 0.5577, 0.5964], ["O", 0.0647, 0.8476, 0.1148], ["Be", 0.2865, 0.7327, 0.2997], ["Hf", 0.2089, 0.2501, 0.0132], ["O", 0.8628, 0.493, 0.2152], ["O", 0.9574, 0.1753, 0.5184], ["Be", 0.7378, 0.3462, 0.7129], ["Be", 0.5253, 0.8988, 0.1774], ["O", 0.5712, 0.809, 0.0667], ["Be", 0.6714, 0.966, 0.3012], ["Be", 0.1841, 0.9301, 0.6464], ["Hf", 0.6911, 0.9591, 0.9878], ["O", 0.0596, 0.9631, 0.5837], ["O", 0.8592, 0.9496, 0.0537], ["O", 0.0896, 0.3814, 0.0592], ["O", 0.0376, 0.3196, 0.2849], ["Be", 0.6075, 0.1998, 0.7755], ["O", 0.5585, 0.6095, 0.8332], ["O", 0.325, 0.943, 0.6152], ["Hf", 0.1664, 0.3876, 0.6957], ["Be", 0.5155, 0.373, 0.6077], ["O", 0.468, 0.1937, 0.1358], ["O", 0.6389, 0.0337, 0.1727], ["O", 0.7949, 0.5669, 0.9967], ["O", 0.7591, 0.6969, 0.6675], ["Be", 0.7446, 0.2779, 0.9529], ["Be", 0.0444, 0.1164, 0.6364], ["O", 0.0308, 0.6186, 0.0541], ["Be", 0.8073, 0.5901, 0.5702], ["Be", 0.5913, 0.1721, 0.1931], ["O", 0.0593, 0.5802, 0.3618], ["O", 0.3777, 0.1225, 0.9455], ["O", 0.3027, 0.2118, 0.3754], ["O", 0.0312, 0.3982, 0.5382], ["Hf", 0.6437, 0.4274, 0.3979], ["O", 0.5666, 0.2798, 0.5036], ["Hf", 0.6836, 0.8579, 0.7178], ["O", 0.9256, 0.6487, 0.8269], ["Hf", 0.4346, 0.7274, 0.9271], ["Be", 0.5013, 0.2125, 0.9905], ["O", 0.368, 0.4019, 0.6465], ["Hf", 0.1394, 0.4803, 0.2221], ["O", 0.8933, 0.1043, 0.2543], ["O", 0.7826, 0.4673, 0.6471], ["O", 0.7996, 0.7209, 0.1733], ["Be", 0.3713, 0.0751, 0.0885], ["O", 0.955, 0.6464, 0.5521], ["Be", 0.1643, 0.8615, 0.8385], ["Be", 0.8319, 0.1065, 0.7431], ["O", 0.3802, 0.6998, 0.6053], ["Be", 0.0486, 0.0403, 0.8527], ["O", 0.015, 0.878, 0.8659], ["Be", 0.9086, 0.3163, 0.5172], ["O", 0.5765, 0.9006, 0.5795], ["O", 0.808, 0.3358, 0.4209], ["O", 0.7447, 0.7872, 0.8962], ["O", 0.7357, 0.1961, 0.6822], ["Hf", 0.9145, 0.9957, 0.4456], ["O", 0.2957, 0.8442, 0.9034], ["O", 0.2366, 0.4274, 0.384], ["Hf", 0.9487, 0.4513, 0.9619], ["O", 0.1029, 0.0614, 0.3422], ["O", 0.0362, 0.4109, 0.8124], ["O", 0.8377, 0.9161, 0.6131], ["O", 0.7814, 0.3781, 0.8538], ["Hf", 0.8528, 0.2906, 0.2396], ["O", 0.5768, 0.3534, 0.7411], ["O", 0.5975, 0.8352, 0.2909], ["Be", 0.3352, 0.341, 0.312], ["O", 0.2219, 0.6632, 0.192], ["O", 0.2935, 0.3697, 0.1649], ["Be", 0.2575, 0.6684, 0.6891], ["O", 0.3161, 0.6038, 0.8115], ["O", 0.2644, 0.8574, 0.3724], ["O", 0.1651, 0.2142, 0.6159], ["Hf", 0.4209, 0.8386, 0.4865], ["O", 0.3932, 0.675, 0.3691], ["Hf", 0.369, 0.5375, 0.4953], ["Hf", 0.3783, 0.9997, 0.7932], ["O", 0.932, 0.8422, 0.35]]}, "run_times": ["r²SCAN and HSE06 on the channel's crystal in our DFT code (8 atoms): 8 s on 16 vCPUs (Intel Xeon).", "melt, quench and vibrations of the glass with PET-MAD, 6 runs (115 atoms): 3,082 to 3,896 s each on 4 vCPUs (AMD EPYC).", "r²SCAN relaxation of the glass in our DFT code, 6 runs (115 atoms): 161 to 520 s each on 16 vCPUs (AMD EPYC, Intel Xeon).", "levels of the glass in our DFT code, once with HSE06 and twice with dielectric-dependent PBE0, 6 runs (115 atoms): 367 to 739 s each on 16 vCPUs (AMD EPYC, Intel Xeon).", "melt and quench of the insulator on the channel with PET-MAD, 10 runs (290 atoms): 1,060 to 2,230 s each on 16 vCPUs (AMD EPYC, Intel Xeon).", "r²SCAN relaxation of the stack in our DFT code, 10 runs (386 atoms): 201 to 643 s each on 16 vCPUs (AMD EPYC, Intel Xeon)."]}